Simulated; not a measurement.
{"formula": "C8H6Br2O4", "space_group": "P2_1/c", "property": "band gap", "method": {"name": "HSE06, without phonons or spin–orbit coupling, but for the values that name the coupling", "program": "dft", "known_error": ""}, "notes": ["HSE06's band edges were sought on its k-mesh, at points where the ground state's bands lie at or near their edges, and where its own levels pointed to a narrower gap. So a place that symmetry doesn't fix is usually taken from those bands, and is only rough.", "Coordinates of k are in the reciprocal axes of the conventional cell."], "values": {"band_gap_eV": 2.09, "gap_type": "indirect", "valence_top_at": "Γ", "conduction_bottom_at": "near k = (0, 0.4, 0)", "least_direct_gap_eV": 2.19, "least_direct_gap_at": "near k = (0, 0.2, 0)", "band_gap_with_spin_orbit_eV": 2.09}, "structure": {"cell": {"a": 9.421, "b": 5.263, "c": 10.56, "beta": 120.85}, "sites": [["C", "4e", 0.0088, 0.2121, 0.0921], ["C", "4e", 0.1492, 0.5649, 0.4998], ["C", "4e", 0.1524, 0.1268, 0.0879], ["C", "4e", 0.2995, 0.6985, 0.9055], ["H", "4e", 0.2111, 0.7466, 0.7915], ["H", "4e", 0.2795, 0.5064, 0.9308], ["H", "4e", 0.4257, 0.7226, 0.9295], ["O", "4e", 0.0112, 0.1022, 0.6629], ["O", "4e", 0.2869, 0.6207, 0.5024], ["Br", "4e", 0.3507, 0.1969, 0.7097]], "relaxed_in": "r²SCAN+rVV10", "starting_structure": "a measured one from the Crystallography Open Database"}, "ground_state": {"method": "r²SCAN+rVV10", "program": "dft", "energy_above_hull_meV_per_atom": 362, "band_gap_eV": 1.3, "magnetic_order": "none"}, "notes_on_the_results": {"notes": ["Spin–orbit coupling doesn't change the gap in r²SCAN on this structure, and so is taken not to change HSE06's.", "The remaining notes are on the crystal's structure and ground state.", "Its volume ends 6% smaller than in the measured structure from which it began. The calculation leaves out thermal and zero-point expansion."]}, "run_times": {"this_property": ["HSE06 single point with band energies (40 atoms, 45 k-points, bands at 8 k-points): 21 s on 32 vCPUs (AMD EPYC).", "r²SCAN single point (40 atoms, 24 k-points): 12 s on 4 vCPUs (AMD EPYC).", "r²SCAN single point (40 atoms, 96 k-points): 11 s on 16 vCPUs (AMD EPYC).", "r²SCAN single point with band energies, 2 runs (40 atoms, 24 k-points): 7 s (bands at 23 k-points) and 19 s (bands at 73 k-points) on 16 vCPUs (AMD EPYC).", "r²SCAN+SOC single point with band energies (40 atoms, 24 k-points, with a search for the band edges over many further k-points): 25 s on 16 vCPUs (AMD EPYC).", "Together these used 29 vCPU-minutes.", "Of these, the runs added for a study of the band edges with spin–orbit coupling (methods run: r²SCAN, r²SCAN+SOC) used 17 vCPU-minutes.", "A calculation may also rest on runs that weren't added for it."]}}